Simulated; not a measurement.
{"formula": "BaZnSiO4", "space_group": "P6_3", "property": "effective masses", "method": {"name": "r²SCAN without spin–orbit coupling or phonons, as the bare bands' conductivity masses, averaged over each edge's carriers at 300 K", "program": "The DFT code and BoltzTraP2 26.3.1", "known_error": "We have no test on bands as narrow as its holes', whose masses depend strongly on the functional, and whose real carriers often hop as small polarons, while in our tests the electrons' masses of 12 semiconductors were 8% off HSE06's."}, "notes": ["A carrier's mass is the harmonic mean over directions.", "The distance to the next band is the least at one k-point, among the states within 0.1 eV of the edge.", "Coordinates of k are in the reciprocal axes of the conventional cell.", "The remaining notes are on the crystal's structure and ground state.", "The gap in r²SCAN is typically 20 to 30% too narrow, by our tests."], "caution": "Some of these results are doubtful; see the notes after them.", "values": {"electron_mass_mₑ": 0.46, "electron_masses_by_direction_mₑ": {"in the ab plane": 0.44, "along c": 0.5}, "electron_density_of_states_mass_mₑ": 0.46, "effective_density_of_conduction_states_at_300_K_per_cm3": 7.7e+18, "conduction_bottom_at": "Γ", "distance_to_the_next_conduction_band_eV": 1.54, "hole_mass_mₑ": 8.8, "hole_masses_by_direction_mₑ": {"in the ab plane": 19, "along c": 4.2}, "hole_density_of_states_mass_mₑ": 12, "effective_density_of_valence_states_at_300_K_per_cm3": 1e+21, "valence_top_at": "near k = (0, 0, 0.2)", "distance_to_the_next_valence_band_eV": 0.0}, "structure": {"cell": {"a": 9.097, "c": 8.727}, "sites": [["Ba", "2a", 0, 0, 0], ["Ba", "2b", "1/3", "2/3", 0.0291], ["Ba", "2b", "1/3", "2/3", 0.5301], ["Zn", "6c", 0.0107, 0.3299, 0.2171], ["Si", "6c", 0.0119, 0.3399, 0.8185], ["O", "6c", 0.0657, 0.3486, 0.9979], ["O", "6c", 0.0882, 0.2344, 0.7297], ["O", "6c", 0.0957, 0.5349, 0.757], ["O", "6c", 0.1945, 0.7616, 0.3009]], "relaxed_in": "r²SCAN", "starting_structure": "a calculated one from the Materials Project"}, "ground_state": {"method": "r²SCAN", "program": "dft", "energy_above_hull_meV_per_atom": 10, "magnetic_order": "none"}, "notes_on_the_results": {"notes": ["A check of the slopes at some points suggests that the interpolation makes the holes about 9% too light."]}, "run_times": {"this_property": ["r²SCAN single point with band energies, 5 runs (42 atoms, 3×3×3 k-mesh): from 15 s (bands at 15 k-points) to 2.8 min (bands at 320 k-points) on 16 vCPUs (AMD EPYC), summing to 7.0 min.", "r²SCAN single point with band energies (42 atoms, 3×3×3 k-mesh, bands at 1 k-point): 33 s on 4 vCPUs (AMD EPYC).", "BoltzTraP2, band interpolation and Boltzmann transport (42 atoms, 15 bands, 118 irreducible k-points): 5 s on 4 vCPUs (AMD EPYC).", "Together these used 1.9 vCPU-hours."]}}